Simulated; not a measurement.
{"formula": "Pd2Au6Bi", "space_group": "C2/m", "property": "orbital make-up of the electronic states", "method": {"name": "r²SCAN, with Löwdin's projections of the states", "program": "our DFT code", "known_error": "In our tests on 61 crystals, our DFT code and VASP agreed within 0.05 eV on a centre and 1 point on a share nine times in ten, but another choice of orbitals often changes a share by 10 to 60% of itself, and typically moves a centre by 0.1 eV, or by 0.3 for an early metal's d and 0.7 for a metal's p."}, "notes": ["Our DFT code projects the states on free atoms' orbitals, made orthogonal by Löwdin's method, and our own script averages over energy, so counts and shares are approximate.", "A shell's centre is the mean energy of the middle 80% of its filled states, over all its element's atoms, and its marks are the means around their 10% and 90% points. Its count includes its share of the bonds, so a formally empty shell has one too.", "Energies are from the Fermi level, and states are counted down to −12 eV, or −17 for Bi 6s and Bi 6p. A shell may have gaps between its marks, so its centre is a mean and needn't be a level. Weight in a distant band can pull a mark far out, and the centre too.", "Densities of states are of both spins, and are converged to about 5%, except beside narrow peaks and in dips. Those at the Fermi level are averaged over about 0.1 eV, so beside a steep edge they take in its tail.", "These states are calculated without spin–orbit coupling, which would split Au 5d and Bi 6p."], "caution": "Some of these results are doubtful; see the notes after them.", "structure": {"cell": {"a": 12.973, "b": 4.166, "c": 6.385, "beta": 110.08}, "sites": [["Pd", "4i", 0.4522, 0, 0.6781], ["Au", "4i", 0.1095, 0, 0.6469], ["Au", "4i", 0.2336, 0, 0.3449], ["Au", "4i", 0.3254, 0, 0.9903], ["Bi", "2a", 0, 0, 0]], "relaxed_in": "r²SCAN", "starting_structure": "a calculated one from the Alexandria database"}, "values": {"filled_shells": {"Pd 4d": {"electrons_per_atom": 9.4, "centre_eV": -2.4, "lower_mark_eV": -4.7, "upper_mark_eV": -1.1}, "Au 5d": {"electrons_per_atom": 9.7, "centre_eV": -4.26, "lower_mark_eV": -6.1, "upper_mark_eV": -2.2}, "Bi 6s": {"electrons_per_atom": 1.9, "centre_eV": -11.06, "lower_mark_eV": -12.4, "upper_mark_eV": -2.4}, "Bi 6p": {"electrons_per_atom": 3.1, "centre_eV": -4.3, "lower_mark_eV": -6.9, "upper_mark_eV": -0.6}}, "states_at_the_fermi_level_per_eV_per_atom": 0.32, "mean_states_per_eV_per_atom_in_ranges_from_the_fermi_level": {"−1.5 to 0 eV": 0.57, "−0.3 to 0 eV": 0.37, "0 to 0.3 eV": 0.31, "0 to 1.5 eV": 0.3}, "shares_at_the_fermi_level_percent": {"Pd 4d": 20, "Au 5d": 18, "Bi 6p": 16, "Bi 6s": 2, "the rest": 44}, "states_at_the_fermi_level_per_eV_per_atom_of_its_element": {"Pd 4d": 0.3, "Au 5d": 0.086, "Bi 6s": 0.057, "Bi 6p": 0.47}}, "ground_state": {"method": "r²SCAN", "program": "our DFT code", "energy_above_hull_meV_per_atom": 62, "magnetic_order": "none"}, "notes_on_the_results": {"notes": ["Within 1.5 eV of the Fermi level the density of states, per eV and atom and averaged over about 0.1 eV, is highest (1.34) at the lower end of that range. Within 1.5 eV of the Fermi level it is lowest (0.25) at the upper end of that range.", "The rest of the states lies in shells that aren't named, such as most elements' outer s, or in no orbital, as between the atoms. At the Fermi level it is so large that the named shells are a poor description. Most metals' empty p shells aren't projected on, so their neighbours' counts and shares take in part of that weight."]}, "run_times": {"this_property": ["Our DFT code, r²SCAN single point with density of states (9 atoms, 486 k-points, 3,179-point k-mesh for the density of states): 66 s on 16 vCPUs (AMD EPYC)."]}}